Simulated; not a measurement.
{"material": "GaN with Hf on 12.5% of the cation sites and compensating vacancies on 4.17% of the cation sites, stress-free", "series": ["Wurtzites with 6 Hf on cation sites and 2 cation vacancies, in a cell of 48 formula units, stress-free: the host changes", "GaN with 3n Hf on cation sites and n cation vacancies, in a cell of 48 formula units, stress-free: the number n changes", "GaN with 6 X on cation sites and 2 cation vacancies, in a cell of 48 formula units, stress-free: the element X changes"], "method": "Plane-wave PAW DFT in our DFT code, with static nuclei, in a neutral periodic cell of 48 formula units, Ga40Hf6N48. Structures were searched with the learned potential PET-MAD, which also proposed the steps, and relaxed on r²SCAN+rVV10's forces at the k-point (¼, ¼, ¼). Values in r²SCAN, PBEsol and LDA are each relaxed again in that functional, on its own lattice, and HSE06's are single points on the r²SCAN+rVV10 structures. Energies, gaps and charges are taken on four k-points that include Γ, after a search for lower electronic states, which also tries spin in the main method, and in the others if the gap is narrow. A gap is between the last filled and the first empty level there, a defect's included. The smooth cutoff is centred at 570 eV, or 510 eV in HSE06. The cell's size and c/a are free, and it keeps its hexagonal or cubic shape. The cations are in one fixed quasi-random arrangement. Coordinations are Hoppe's effective ones, with their weighted bond lengths. PET-MAD tried each compensating vacancy or guest anion on each site in turn, separately in each stress-free phase. The layered structure is the wurtzite's own cell, relaxed with each column's mean buckling held at zero, so it needn't be a minimum. Rock salt and zinc blende have a quasi-random arrangement of their own. Two cells' levels are lined up by the mean electrostatic potential at their N atoms. There is no vibrational, surface or interface energy.", "known_errors": ["The checks against measurements give mean differences, for r²SCAN+rVV10 unless another method is named. Our marks were set beforehand. A value's is in brackets, and changes between compositions or stresses have to be within 50% of their size, with 80% going the right way.", "The lattice constant a, against AlScN and GaScN films: 0.8% off on 13 values (mark 1%); the changes are 31% off; 9 of 9 go the right way. This met our marks.", "The ratio c/a, against AlScN, AlBN, GaScN and ZnMgO films: 0.9% off on 20 values (mark 1.5%); the changes are 33% off; 12 of 12 go the right way. This met our marks.", "The HSE06 gap, against AlScN, AlBN, AlYN and ZnMgO films: 12% off on 13 values (mark 10%); the changes are 39% off; 7 of 8 go the right way. This missed our marks.", "The dopant's share past which rock salt is lower than wurtzite, against where it first appears in films: 33% off on 4 values (mark 25%). This missed our marks. It's 49% against 35 to 40% in AlScN, 37% against 58% in ZnMgO, and 19% against 30% in AlCrN.", "Other dopants weren't checked, nor the effects of vacancies or strain.", "VASP's r²SCAN+rVV10 differs by 1% on 7 energies (of 339 meV per formula unit on average).", "In undoped crystals, on 33 energies (of 350 meV per formula unit on average), the differences from the RPA are 3% for r²SCAN+rVV10, 5% for r²SCAN, 9% for PBEsol, 6% for LDA and 4% for HSE06.", "A doped cell's stress-free phases are searched twice, the second time harder. So a lower form may remain.", "Another quasi-random arrangement of the dopants changed 36 energies between phases by 5% on average, and 27 meV per formula unit at most."], "energy_over_the_wurtzite_phase_meV_per_formula_unit": {"layered hexagonal (held flat)": {"r²SCAN+rVV10": 305.2, "r²SCAN": 312.0, "PBEsol": 287.6, "LDA": 298.0, "HSE06": 306.7, "methods_agree_on_the_sign": "yes"}, "rock salt": {"r²SCAN+rVV10": 577.0, "r²SCAN": 630.2, "PBEsol": 548.2, "LDA": 556.1, "HSE06": 635.2, "methods_agree_on_the_sign": "yes"}, "zinc blende": {"r²SCAN+rVV10": 43.3, "r²SCAN": 45.7, "PBEsol": 41.7, "LDA": 40.5, "HSE06": 53.0, "methods_agree_on_the_sign": "yes"}}, "lowest_of_these": {"r²SCAN+rVV10": "wurtzite", "r²SCAN": "wurtzite", "PBEsol": "wurtzite", "LDA": "wurtzite", "HSE06": "wurtzite"}, "changes": {"from": "GaN, stress-free", "the layered hexagonal (held flat) phase's energy over the wurtzite phase's, in meV per formula unit": {"r²SCAN+rVV10": -185.0, "r²SCAN": -183.4, "PBEsol": -180.5, "LDA": -189.0, "HSE06": -183.0, "methods_agree_on_the_sign": "yes"}, "the rock salt phase's energy over the wurtzite phase's, in meV per formula unit": {"r²SCAN+rVV10": -314.3, "r²SCAN": -316.9, "PBEsol": -312.3, "LDA": -324.5, "HSE06": -319.9, "methods_agree_on_the_sign": "yes"}, "the zinc blende phase's energy over the wurtzite phase's, in meV per formula unit": {"r²SCAN+rVV10": 29.6, "r²SCAN": 31.7, "PBEsol": 30.1, "LDA": 29.7, "HSE06": 34.1, "methods_agree_on_the_sign": "yes"}, "the wurtzite phase's gap, in eV": {"r²SCAN+rVV10": -0.43, "r²SCAN": -0.44, "PBEsol": -0.41, "LDA": -0.45, "HSE06": -0.44, "methods_agree_on_the_sign": "yes"}, "the wurtzite phase's last filled and first empty levels, in eV": {"HSE06": [0.35, -0.09]}}, "phases": {"wurtzite": {"search": "PET-MAD relaxed 203 starts, of which 195 kept this phase, and r²SCAN+rVV10 refined 8.", "r²SCAN+rVV10": {"a_A": 3.236, "c_A": 5.156, "c_over_a": 1.593, "mean_u": 0.3875, "least_and_most_buckling_of_a_column_A": [0.06, 0.66], "volume_per_cation_site_A3": 23.38, "by_element": {"Ga": {"coordination": 4.0, "bond_A": 1.948, "bader_charge_e": 1.66}, "Hf": {"coordination": 4.0, "bond_A": 2.054, "bader_charge_e": 2.36}, "N": {"coordination": 3.8, "bond_A": 1.958, "bader_charge_e": -1.68}}}, "r²SCAN": {"a_A": 3.244, "c_A": 5.17}, "PBEsol": {"a_A": 3.241, "c_A": 5.164}, "LDA": {"a_A": 3.211, "c_A": 5.118}, "gap_eV": {"r²SCAN+rVV10": 1.94, "r²SCAN": 1.92, "PBEsol": 1.48, "LDA": 1.68, "HSE06": 2.82}, "lowest_sites_found": [{"what": "cation vacancy", "bonded_sites": ["N", "N", "N", "N"], "nearest_dopant_A": 3.2, "nearest_vacancy_A": 4.5}, {"what": "cation vacancy", "bonded_sites": ["N", "N", "N", "N"], "nearest_dopant_A": 3.2, "nearest_vacancy_A": 4.5}]}, "layered hexagonal (held flat)": {"r²SCAN+rVV10": {"a_A": 3.352, "c_A": 4.692, "c_over_a": 1.4, "mean_u": 0.5, "least_and_most_buckling_of_a_column_A": [0.0, 0.0], "volume_per_cation_site_A3": 22.83, "by_element": {"Ga": {"coordination": 3.6, "bond_A": 1.949, "bader_charge_e": 1.7}, "Hf": {"coordination": 4.4, "bond_A": 2.073, "bader_charge_e": 2.38}, "N": {"coordination": 3.6, "bond_A": 1.965, "bader_charge_e": -1.71}}}, "r²SCAN": {"a_A": 3.353, "c_A": 4.732}, "PBEsol": {"a_A": 3.358, "c_A": 4.697}, "LDA": {"a_A": 3.329, "c_A": 4.65}, "gap_eV": {"r²SCAN+rVV10": 1.92, "r²SCAN": 1.9, "PBEsol": 1.45, "LDA": 1.69, "HSE06": 2.73}, "last_filled_and_first_empty_levels'_shifts_from_the_wurtzite_phase_eV": {"HSE06": [0.07, -0.02]}}, "rock salt": {"search": "PET-MAD relaxed 171 starts, of which 171 kept this phase, and r²SCAN+rVV10 refined 16.", "r²SCAN+rVV10": {"a_A": 4.273, "volume_per_cation_site_A3": 19.5, "by_element": {"Hf": {"coordination": 5.8, "bond_A": 2.169, "bader_charge_e": 2.45}, "Ga": {"coordination": 5.7, "bond_A": 2.103, "bader_charge_e": 1.73}, "N": {"coordination": 5.5, "bond_A": 2.113, "bader_charge_e": -1.75}}}, "r²SCAN": {"a_A": 4.283}, "PBEsol": {"a_A": 4.281}, "LDA": {"a_A": 4.243}, "gap_eV": {"r²SCAN+rVV10": 2.1, "r²SCAN": 2.1, "PBEsol": 1.54, "LDA": 1.58, "HSE06": 2.86}, "last_filled_and_first_empty_levels'_shifts_from_the_wurtzite_phase_eV": {"HSE06": [-0.24, -0.2]}, "lowest_sites_found": [{"what": "cation vacancy", "bonded_sites": ["N", "N", "N", "N", "N", "N"], "nearest_dopant_A": 3.0, "nearest_vacancy_A": 3.0}, {"what": "cation vacancy", "bonded_sites": ["N", "N", "N", "N", "N", "N"], "nearest_dopant_A": 3.0, "nearest_vacancy_A": 3.0}]}, "zinc blende": {"search": "PET-MAD relaxed 171 starts, of which 171 kept this phase, and r²SCAN+rVV10 refined 5.", "r²SCAN+rVV10": {"a_A": 4.53, "volume_per_cation_site_A3": 23.23, "by_element": {"Hf": {"coordination": 4.0, "bond_A": 2.068, "bader_charge_e": 2.38}, "Ga": {"coordination": 4.0, "bond_A": 1.947, "bader_charge_e": 1.64}, "N": {"coordination": 3.8, "bond_A": 1.958, "bader_charge_e": -1.66}}}, "r²SCAN": {"a_A": 4.54}, "PBEsol": {"a_A": 4.536}, "LDA": {"a_A": 4.495}, "gap_eV": {"r²SCAN+rVV10": 1.71, "r²SCAN": 1.69, "PBEsol": 1.26, "LDA": 1.44, "HSE06": 2.55}, "last_filled_and_first_empty_levels'_shifts_from_the_wurtzite_phase_eV": {"HSE06": [0.07, -0.2]}, "lowest_sites_found": [{"what": "cation vacancy", "bonded_sites": ["N", "N", "N", "N"], "nearest_dopant_A": 3.2, "nearest_vacancy_A": 3.2}, {"what": "cation vacancy", "bonded_sites": ["N", "N", "N", "N"], "nearest_dopant_A": 3.2, "nearest_vacancy_A": 3.2}]}}, "r²SCAN+rVV10_structure_of_the_wurtzite_phase": {"cell_A": [[9.709, 0.0, 0.0], [0.0, 11.211, 0.0], [0.0, 0.0, 10.311]], "fractional_positions": {"Ga": "0.9988 0.0003 0.0015; 0.1664 0.2497 0.0015; 0.0022 0.1635 0.2523; 0.1604 0.4149 0.2458; 0.9948 0.9990 0.5022; 0.1635 0.2500 0.5038; 0.0000 0.1669 0.7528; 0.1668 0.4145 0.7551; 0.0021 0.5016 0.9996; 0.1645 0.7495 0.0015; 0.9997 0.6691 0.2538; 0.1603 0.9177 0.2464; 0.0029 0.5013 0.5055; 0.1572 0.7510 0.4980; 0.9958 0.6676 0.7523; 0.1611 0.9204 0.7556; 0.3324 0.0023 0.0051; 0.5015 0.2503 0.0075; 0.3363 0.1731 0.2471; 0.5103 0.2422 0.4967; 0.3311 0.1623 0.7567; 0.3384 0.4978 0.0207; 0.4942 0.7536 0.9945; 0.3230 0.6791 0.2551; 0.4972 0.9220 0.2495; 0.5054 0.9178 0.7534; 0.6670 0.0003 0.0027; 0.8337 0.2453 0.9991; 0.6622 0.1601 0.2499; 0.6702 0.9968 0.5007; 0.8364 0.2463 0.5054; 0.6711 0.1600 0.7539; 0.8417 0.4159 0.7571; 0.6627 0.4991 0.9966; 0.8348 0.7521 0.0016; 0.8346 0.9189 0.2524; 0.6831 0.5039 0.5102; 0.8300 0.7494 0.5030; 0.6720 0.6740 0.7562; 0.8350 0.9169 0.7521", "Hf": "0.3335 0.9985 0.4955; 0.5037 0.4110 0.7225; 0.3449 0.4961 0.4437; 0.3327 0.6687 0.7349; 0.8264 0.4128 0.2497; 0.6578 0.6699 0.2489", "N": "0.9977 0.0014 0.1898; 0.1639 0.2500 0.1902; 0.0012 0.1638 0.4424; 0.1554 0.4100 0.4377; 0.9989 0.0028 0.6916; 0.1667 0.2486 0.6936; 0.0013 0.1658 0.9409; 0.1699 0.4175 0.9461; 0.9997 0.5041 0.1891; 0.1585 0.7540 0.1891; 0.9963 0.6648 0.4427; 0.1542 0.9143 0.4358; 0.0044 0.5004 0.6951; 0.1539 0.7588 0.6893; 0.9986 0.6669 0.9408; 0.1658 0.9169 0.9434; 0.3256 0.0023 0.1951; 0.5030 0.2351 0.1886; 0.3330 0.1773 0.4398; 0.5216 0.4108 0.4977; 0.3320 0.9968 0.6961; 0.5009 0.2296 0.6913; 0.3317 0.1673 0.9432; 0.4964 0.4165 0.9352; 0.3239 0.5078 0.2137; 0.4819 0.7596 0.1847; 0.3185 0.6719 0.4452; 0.5069 0.9344 0.4322; 0.3231 0.4938 0.6751; 0.5073 0.7536 0.7135; 0.3289 0.6622 0.9415; 0.4986 0.9219 0.9435; 0.6693 0.9945 0.1896; 0.8338 0.2384 0.1882; 0.6760 0.1639 0.4404; 0.8405 0.4122 0.4493; 0.6710 0.9981 0.6907; 0.8339 0.2504 0.6944; 0.6679 0.1657 0.9407; 0.8357 0.4144 0.9463; 0.6694 0.5041 0.1813; 0.8393 0.7549 0.1902; 0.6846 0.6558 0.4377; 0.8344 0.9146 0.4415; 0.6851 0.5081 0.7019; 0.8359 0.7528 0.6925; 0.6670 0.6695 0.9482; 0.8338 0.9174 0.9407"}}, "run_times": ["one phase's search with PET-MAD, and its r²SCAN+rVV10 relaxations in our DFT code, 6 runs (94 atoms): 427 to 1,612 s each on 8 vCPUs (AMD EPYC).", "one route's r²SCAN+rVV10 relaxations and elastic bands in our DFT code, with starts and steps from PET-MAD (94 atoms): 906 s on 8 vCPUs (AMD EPYC).", "r²SCAN+rVV10 single points in our DFT code, with a search for lower electronic states and Bader charges (94 atoms): 944 s on 16 vCPUs (AMD EPYC).", "the phases, bands and saddle relaxed again in r²SCAN, in our DFT code, with steps from PET-MAD (94 atoms): 2,325 s on 8 vCPUs (Intel Xeon).", "r²SCAN single points in our DFT code, with a search for lower electronic states (94 atoms): 223 s on 16 vCPUs (AMD EPYC).", "the phases, bands and saddle relaxed again in PBEsol, in our DFT code, with steps from PET-MAD (94 atoms): 526 s on 8 vCPUs (Intel Xeon).", "PBEsol single points in our DFT code, with a search for lower electronic states (94 atoms): 44 s on 16 vCPUs (AMD EPYC).", "the phases, bands and saddle relaxed again in LDA, in our DFT code, with steps from PET-MAD (94 atoms): 1,422 s on 8 vCPUs (Intel Xeon).", "LDA single points in our DFT code, with a search for lower electronic states (94 atoms): 81 s on 16 vCPUs (AMD EPYC).", "HSE06 single points in our DFT code, with a search for lower electronic states (94 atoms): 1,073 s on 16 vCPUs (AMD EPYC)."]}